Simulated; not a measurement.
{"formula": "U2NpO6", "space_group": "P-3m1", "property": "effective masses", "method": {"name": "r²SCAN+U without spin–orbit coupling or phonons, as the bare bands' conductivity masses, averaged over each edge's carriers at 300 K", "program": "The DFT code and BoltzTraP2 26.3.1"}, "notes": ["A carrier's mass is the harmonic mean over directions.", "The distance to the next band is the least at one k-point, among the states within 0.1 eV of the edge.", "The masses are averaged over magnetic domains.", "A density-of-states mass is that of one band with both spins which would hold as many carriers.", "The moments are held in their order, which a real crystal may have lost at 300 K. Another order, even of nearly the same energy, can halve or double a heavy mass.", "Values are capped at 50 mₑ. A heavier mass is only rough, and the interpolation's noise can make it far too light.", "These masses can depend strongly on the U, and with the same U two codes differed by a quarter in one of our tests. Real carriers in such a crystal may hop as small polarons, which are left out.", "In reality an actinide's 5f bands are much changed by spin–orbit coupling and by correlation, which are left out, so the figures for any edge that is made of them are only a rough guide.", "The remaining notes are on the crystal's structure and ground state.", "A partly filled 5f shell has several states in r²SCAN, and a calculation can end in one that is up to 0.1 eV per atom above the lowest, with another gap and another ranking of the magnetic orders.", "The ground state's moments on uranium and neptunium are the spins alone, without the orbital moments that spin–orbit coupling brings. The real moments on uranium and neptunium, and their order, may be quite different, or they may vanish.", "An order of f orbitals can distort a crystal far more here than it really does.", "r²SCAN puts the filled 5f levels of neptunium too high and the empty ones too low, so the real gap may be much wider than r²SCAN's, as it was by 1.5 to 2 eV in our tests of three dioxides.", "r²SCAN+U can choose the wrong magnetic order, or give one to a crystal that really has none."], "caution": "Some of these results are doubtful; see the notes after them.", "values": {"electron_mass_mₑ": 4.7, "electron_masses_by_direction_mₑ": {"in the ab plane": 3.1, "along c": "over 50"}, "electron_density_of_states_mass_mₑ": 4.5, "effective_density_of_conduction_states_at_300_K_per_cm3": 2.4e+20, "conduction_bottom_at": "M", "distance_to_the_next_conduction_band_of_its_spin_eV": 0.08, "distance_to_the_conduction_bottom_of_the_other_spin_eV": 0.91, "hole_mass_mₑ": 5.2, "hole_masses_by_direction_mₑ": {"in the ab plane": 3.6, "along c": 49}, "hole_density_of_states_mass_mₑ": 3.2, "effective_density_of_valence_states_at_300_K_per_cm3": 1.4e+20, "valence_top_at": "L", "distance_to_the_next_valence_band_of_its_spin_eV": 0.18, "distance_to_the_valence_top_of_the_other_spin_eV": 2.66}, "structure": {"cell": {"a": 3.847, "c": 9.539}, "sites": [["U", "2d", "1/3", "2/3", 0.3317], ["Np", "1a", 0, 0, 0], ["O", "2c", 0, 0, 0.2482], ["O", "2d", "1/3", "2/3", 0.0822], ["O", "2d", "1/3", "2/3", 0.5847]], "relaxed_in": "r²SCAN+U (U = 1 eV on uranium)", "starting_structure": "a calculated one from the Alexandria database"}, "ground_state": {"method": "r²SCAN+U", "program": "dft", "energy_above_hull_meV_per_atom": 11, "magnetic_order": "ferromagnetic", "kind_of_order_is_decided_in_this_method": false}, "notes_on_the_results": {"notes": ["The conduction band comes within 0.02 eV of its bottom at L too.", "Electrons, whose edge lies at M: 3.13 mₑ in the ab plane and 420 along c, with a harmonic mean of 4.68. Their band comes within 0.02 eV of that edge at L, where the gap counts as direct. Their density-of-states mass, that of one band with both spins which would hold as many carriers as all their valleys do, is 4.55 mₑ. At the edge's own wavevector, the next band of its spin lies 0.42 eV higher. Among the states within 0.1 eV of the edge, that vertical distance falls to about 0.08 eV. The other spin's edge lies about 0.91 eV higher.", "HSE06 puts the valence top at M, so the holes' masses may differ from these.", "The gap of these bands, 0.53 eV, is well under HSE06's, 1.74, so their edges may be other states than the real ones, or have other shapes.", "The remaining notes are on the crystal's structure and ground state.", "The magnetic order is undecided, since the lowest states are too close to rank with confidence.", "The gap depends on the order: in r²SCAN+U and on the same k-points, another state, with opposed spins and no net moment, has a gap that is 0.17 eV wider.", "An order of the f orbitals strains the crystal by up to 1.1% and shifts atoms by up to 0.03 Å, which is averaged out in the structure that is given."], "on_the_method": {"known_error": "We have no test on magnets or on bands as narrow as its electrons' and holes', whose masses depend strongly on the functional and the U, and whose real carriers often hop as small polarons."}}, "run_times": {"this_property": ["r²SCAN+U single point with band energies, 4 runs (9 atoms, 336 k-points, spin-polarised): from 64 s (bands at 284 k-points) to 3.5 min (bands at 320 k-points) on 16 vCPUs, summing to 8.6 min.", "BoltzTraP2, band interpolation and Boltzmann transport (9 atoms, 7 bands, 394 irreducible k-points): 7 s on 4 vCPUs (Intel Xeon).", "Together these used 2.3 vCPU-hours."]}}